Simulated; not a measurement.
{"formula": "Sr4Mg3Zn", "space_group": "P4/mmm", "property": "Bader charges", "method": {"name": "r²SCAN, with Bader's analysis of the density", "program": "our DFT code", "known_error": "In our tests on over 100 crystals, our DFT code's and VASP's mean charges of an element differed by 0.01 e in the median, and by about 0.3 e at most, in perchlorates, where our DFT code's match a calculation with all the electrons."}, "notes": ["Sites are numbered by element in the order of the structure's list, and are given only where an element's atoms differ by 0.05 e or more.", "A Bader charge is not an oxidation state: in a salt it's usually smaller, and in an alloy it also counts how the atoms share the space.", "Our own script averages the atoms' charges, and gives any maximum of the density on a bond between two like atoms of a non-metal or metalloid to those atoms.", "Electrons between the atoms, as in an electride, count as an atom's unless the density has a maximum there."], "values": {"mean_charges_e": {"Sr": 1.15, "Mg": -1.07, "Zn": -1.42}, "charges_of_unlike_sites_e": {"Sr1": 1.12, "Sr2": 1.19, "Mg1": -1.1, "Mg2": -1.05}, "mean_basin_volumes_Å3": {"Sr": 24.8, "Mg": 46.2, "Zn": 41.2}}, "structure": {"cell": {"a": 4.052, "c": 17.006}, "sites": [["Sr", "2g", 0, 0, 0.1293], ["Sr", "2g", 0, 0, 0.3902], ["Mg", "1c", 0.5, 0.5, 0], ["Mg", "2h", 0.5, 0.5, 0.258], ["Zn", "1d", 0.5, 0.5, 0.5]], "relaxed_in": "r²SCAN", "starting_structure": "a calculated one from the Alexandria database"}, "ground_state": {"method": "r²SCAN", "program": "our DFT code", "energy_above_hull_meV_per_atom": 42, "magnetic_order": "none"}, "run_times": {"this_property": ["Our DFT code, r²SCAN single point with Bader charges (8 atoms, 288 k-points): 25 s on 4 vCPUs (AMD EPYC)."]}}